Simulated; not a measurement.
{"formula": "HfTiO4", "space_group": "P1", "property": "infrared spectrum", "method": {"name": "r²SCAN, from the harmonic vibrations at Γ and the Born charges", "program": "dft", "known_error": "In our tests of r²SCAN on 200 measured infrared and Raman lines of 41 crystals, half of the frequencies were within 1.6% and nine in ten within 7%, soft ones worst, but no intensity was compared with a measurement."}, "notes": ["By symmetry, the optical modes are 69A, seen in both Raman and infrared spectra.", "Only a few kinds of bond are examined in naming a mode's motion, so it may also stretch others.", "The lines are at their harmonic, transverse frequencies. Stability away from Γ wasn't calculated. Intensities are areas, averaged over directions and for a mole of the formula as it's written. A relative one has the largest as 100. Only the main shares of the kinetic energy are given.", "The values leave out spin–orbit coupling.", "The remaining notes are on the crystal's structure and ground state.", "In a wide-gap oxide of Ti, V, Nb, Ta, Mo or W, the gap in r²SCAN is typically 0 to 15% below the measured edge of absorption, by our tests."], "structure": {"cell": {"a": 4.753, "b": 5.609, "c": 10.083, "alpha": 90.34, "beta": 91.18, "gamma": 90.11}, "sites": [["Hf", "1a", 0, 0, 0], ["Hf", "1a", 0.004, 0.0089, 0.4955], ["Hf", "1a", 0.0099, 0.3785, 0.7545], ["Hf", "1a", 0.5113, 0.5134, 0.4921], ["Ti", "1a", 0.0044, 0.3795, 0.2435], ["Ti", "1a", 0.5012, 0.8626, 0.7501], ["Ti", "1a", 0.5002, 0.8772, 0.2459], ["Ti", "1a", 0.5044, 0.515, 1.0023], ["O", "1a", 0.2124, 0.3056, 0.4047], ["O", "1a", 0.2282, 0.075, 0.1707], ["O", "1a", 0.2414, 0.2994, 0.9241], ["O", "1a", 0.2514, 0.0775, 0.6676], ["O", "1a", 0.2629, 0.5744, 0.1598], ["O", "1a", 0.2825, 0.5877, 0.659], ["O", "1a", 0.2755, 0.7895, 0.9046], ["O", "1a", 0.297, 0.8061, 0.4044], ["O", "1a", 0.7012, 0.8023, 0.0878], ["O", "1a", 0.7207, 0.5807, 0.8464], ["O", "1a", 0.7338, 0.7962, 0.5942], ["O", "1a", 0.7528, 0.5846, 0.327], ["O", "1a", 0.7567, 0.082, 0.3271], ["O", "1a", 0.77, 0.0725, 0.8292], ["O", "1a", 0.7727, 0.3116, 0.0832], ["O", "1a", 0.7896, 0.2965, 0.5833]], "relaxed_in": "r²SCAN", "starting_structure": "a calculated one from the Materials Project"}, "values": {"infrared_active_lines": 69, "strongest_line_cm-1": 387, "its_intensity_km_per_mol": 989, "total_intensity_km_per_mol": 9720, "highest_polar_longitudinal_frequency_cm-1": 810, "lines": [{"frequency_cm-1": 74, "symmetry": "A", "relative_intensity": 0, "raman_active": true, "kinetic_energy": "Hf 81%"}, {"frequency_cm-1": 77, "symmetry": "A", "relative_intensity": 0, "raman_active": true, "kinetic_energy": "Hf 86%"}, {"frequency_cm-1": 99, "symmetry": "A", "relative_intensity": 3, "raman_active": true, "kinetic_energy": "Hf 69%, Ti 17%"}, {"frequency_cm-1": 104, "symmetry": "A", "relative_intensity": 1, "raman_active": true, "kinetic_energy": "Hf 73%"}, {"frequency_cm-1": 113, "symmetry": "A", "relative_intensity": 6, "raman_active": true, "kinetic_energy": "Hf 73%"}, {"frequency_cm-1": 121, "symmetry": "A", "relative_intensity": 2, "raman_active": true, "kinetic_energy": "Hf 69%, Ti 21%"}, {"frequency_cm-1": 125, "symmetry": "A", "relative_intensity": 2, "raman_active": true, "kinetic_energy": "Hf 67%, O 19%"}, {"frequency_cm-1": 135, "symmetry": "A", "relative_intensity": 2, "raman_active": true, "kinetic_energy": "Hf 63%, Ti 22%"}, {"frequency_cm-1": 154, "symmetry": "A", "relative_intensity": 10, "raman_active": true, "kinetic_energy": "Hf 52%, Ti 25%, O 23%"}, {"frequency_cm-1": 155, "symmetry": "A", "relative_intensity": 24, "raman_active": true, "kinetic_energy": "O 51%, Hf 36%"}, {"frequency_cm-1": 170, "symmetry": "A", "relative_intensity": 12, "raman_active": true, "kinetic_energy": "Hf 42%, O 35%, Ti 23%"}, {"frequency_cm-1": 181, "symmetry": "A", "relative_intensity": 10, "raman_active": true, "kinetic_energy": "O 54%, Hf 29%, Ti 17%"}, {"frequency_cm-1": 197, "symmetry": "A", "relative_intensity": 21, "raman_active": true, "kinetic_energy": "O 49%, Ti 31%, Hf 20%"}, {"frequency_cm-1": 201, "symmetry": "A", "relative_intensity": 13, "raman_active": true, "kinetic_energy": "O 55%, Hf 36%"}, {"frequency_cm-1": 212, "symmetry": "A", "relative_intensity": 4, "raman_active": true, "kinetic_energy": "O 66%, Ti 23%"}, {"frequency_cm-1": 218, "symmetry": "A", "relative_intensity": 10, "raman_active": true, "kinetic_energy": "O 45%, Ti 35%, Hf 20%"}, {"frequency_cm-1": 223, "symmetry": "A", "relative_intensity": 23, "raman_active": true, "kinetic_energy": "O 71%, Ti 22%"}, {"frequency_cm-1": 233, "symmetry": "A", "relative_intensity": 42, "raman_active": true, "kinetic_energy": "O 52%, Ti 30%, Hf 18%"}, {"frequency_cm-1": 237, "symmetry": "A", "relative_intensity": 0, "raman_active": true, "kinetic_energy": "O 70%, Ti 22%"}, {"frequency_cm-1": 243, "symmetry": "A", "relative_intensity": 32, "raman_active": true, "kinetic_energy": "Ti 45%, O 43%"}, {"frequency_cm-1": 253, "symmetry": "A", "relative_intensity": 19, "raman_active": true, "kinetic_energy": "O 72%, Ti 16%"}, {"frequency_cm-1": 266, "symmetry": "A", "relative_intensity": 57, "raman_active": true, "kinetic_energy": "O 66%, Ti 28%"}, {"frequency_cm-1": 272, "symmetry": "A", "relative_intensity": 24, "raman_active": true, "kinetic_energy": "O 69%, Ti 20%"}, {"frequency_cm-1": 278, "symmetry": "A", "relative_intensity": 1, "raman_active": true, "kinetic_energy": "O 64%, Ti 27%"}, {"frequency_cm-1": 293, "symmetry": "A", "relative_intensity": 39, "raman_active": true, "kinetic_energy": "Ti 47%, O 44%"}, {"frequency_cm-1": 301, "symmetry": "A", "relative_intensity": 16, "raman_active": true, "kinetic_energy": "O 67%, Ti 29%"}, {"frequency_cm-1": 308, "symmetry": "A", "relative_intensity": 9, "raman_active": true, "kinetic_energy": "O 60%, Ti 36%"}, {"frequency_cm-1": 319, "symmetry": "A", "relative_intensity": 22, "raman_active": true, "kinetic_energy": "O 69%, Ti 28%"}, {"frequency_cm-1": 323, "symmetry": "A", "relative_intensity": 6, "raman_active": true, "kinetic_energy": "O 61%, Ti 34%"}, {"frequency_cm-1": 332, "symmetry": "A", "relative_intensity": 7, "raman_active": true, "kinetic_energy": "O 74%, Ti 25%"}, {"frequency_cm-1": 334, "symmetry": "A", "relative_intensity": 13, "raman_active": true, "kinetic_energy": "O 49%, Ti 46%"}, {"frequency_cm-1": 342, "symmetry": "A", "relative_intensity": 5, "raman_active": true, "kinetic_energy": "O 74%, Ti 22%"}, {"frequency_cm-1": 348, "symmetry": "A", "relative_intensity": 3, "raman_active": true, "kinetic_energy": "O 92%"}, {"frequency_cm-1": 357, "symmetry": "A", "relative_intensity": 8, "raman_active": true, "kinetic_energy": "O 57%, Ti 36%"}, {"frequency_cm-1": 357, "symmetry": "A", "relative_intensity": 19, "raman_active": true, "kinetic_energy": "Ti 58%, O 37%"}, {"frequency_cm-1": 375, "symmetry": "A", "relative_intensity": 3, "raman_active": true, "kinetic_energy": "O 77%, Ti 20%"}, {"frequency_cm-1": 387, "symmetry": "A", "relative_intensity": 100, "raman_active": true, "kinetic_energy": "O 82%", "motion": "stretches Ti–O"}, {"frequency_cm-1": 395, "symmetry": "A", "relative_intensity": 17, "raman_active": true, "kinetic_energy": "O 96%"}, {"frequency_cm-1": 402, "symmetry": "A", "relative_intensity": 28, "raman_active": true, "kinetic_energy": "O 82%", "motion": "stretches Ti–O"}, {"frequency_cm-1": 416, "symmetry": "A", "relative_intensity": 38, "raman_active": true, "kinetic_energy": "O 90%", "motion": "stretches Ti–O"}, {"frequency_cm-1": 424, "symmetry": "A", "relative_intensity": 50, "raman_active": true, "kinetic_energy": "O 88%", "motion": "stretches Ti–O"}, {"frequency_cm-1": 426, "symmetry": "A", "relative_intensity": 4, "raman_active": true, "kinetic_energy": "O 82%, Ti 16%"}, {"frequency_cm-1": 430, "symmetry": "A", "relative_intensity": 77, "raman_active": true, "kinetic_energy": "O 85%", "motion": "stretches Ti–O"}, {"frequency_cm-1": 438, "symmetry": "A", "relative_intensity": 14, "raman_active": true, "kinetic_energy": "O 82%, Ti 17%"}, {"frequency_cm-1": 453, "symmetry": "A", "relative_intensity": 27, "raman_active": true, "kinetic_energy": "O 90%"}, {"frequency_cm-1": 458, "symmetry": "A", "relative_intensity": 10, "raman_active": true, "kinetic_energy": "O 79%, Ti 19%"}, {"frequency_cm-1": 460, "symmetry": "A", "relative_intensity": 12, "raman_active": true, "kinetic_energy": "O 96%"}, {"frequency_cm-1": 470, "symmetry": "A", "relative_intensity": 8, "raman_active": true, "kinetic_energy": "O 94%", "motion": "stretches Ti–O"}, {"frequency_cm-1": 473, "symmetry": "A", "relative_intensity": 21, "raman_active": true, "kinetic_energy": "O 86%"}, {"frequency_cm-1": 485, "symmetry": "A", "relative_intensity": 7, "raman_active": true, "kinetic_energy": "O 96%"}, {"frequency_cm-1": 503, "symmetry": "A", "relative_intensity": 2, "raman_active": true, "kinetic_energy": "O 94%"}, {"frequency_cm-1": 506, "symmetry": "A", "relative_intensity": 9, "raman_active": true, "kinetic_energy": "O 89%", "motion": "stretches Ti–O"}, {"frequency_cm-1": 508, "symmetry": "A", "relative_intensity": 3, "raman_active": true, "kinetic_energy": "O 90%", "motion": "stretches Ti–O"}, {"frequency_cm-1": 526, "symmetry": "A", "relative_intensity": 0, "raman_active": true, "kinetic_energy": "O 89%"}, {"frequency_cm-1": 533, "symmetry": "A", "relative_intensity": 35, "raman_active": true, "kinetic_energy": "O 89%", "motion": "stretches Ti–O"}, {"frequency_cm-1": 535, "symmetry": "A", "relative_intensity": 26, "raman_active": true, "kinetic_energy": "O 87%"}, {"frequency_cm-1": 549, "symmetry": "A", "relative_intensity": 9, "raman_active": true, "kinetic_energy": "O 87%", "motion": "stretches Ti–O"}, {"frequency_cm-1": 575, "symmetry": "A", "relative_intensity": 2, "raman_active": true, "kinetic_energy": "O 95%", "motion": "stretches Ti–O"}, {"frequency_cm-1": 580, "symmetry": "A", "relative_intensity": 0, "raman_active": true, "kinetic_energy": "O 96%", "motion": "stretches Ti–O"}, {"frequency_cm-1": 599, "symmetry": "A", "relative_intensity": 2, "raman_active": true, "kinetic_energy": "O 92%", "motion": "stretches Ti–O"}, {"frequency_cm-1": 612, "symmetry": "A", "relative_intensity": 0, "raman_active": true, "kinetic_energy": "O 98%", "motion": "stretches Ti–O"}, {"frequency_cm-1": 640, "symmetry": "A", "relative_intensity": 0, "raman_active": true, "kinetic_energy": "O 95%", "motion": "stretches Ti–O"}, {"frequency_cm-1": 654, "symmetry": "A", "relative_intensity": 0, "raman_active": true, "kinetic_energy": "O 98%"}, {"frequency_cm-1": 709, "symmetry": "A", "relative_intensity": 8, "raman_active": true, "kinetic_energy": "O 100%", "motion": "stretches Ti–O"}, {"frequency_cm-1": 738, "symmetry": "A", "relative_intensity": 0, "raman_active": true, "kinetic_energy": "O 89%", "motion": "stretches Ti–O"}, {"frequency_cm-1": 754, "symmetry": "A", "relative_intensity": 0, "raman_active": true, "kinetic_energy": "O 99%"}, {"frequency_cm-1": 761, "symmetry": "A", "relative_intensity": 0, "raman_active": true, "kinetic_energy": "O 98%", "motion": "stretches Ti–O"}, {"frequency_cm-1": 778, "symmetry": "A", "relative_intensity": 2, "raman_active": true, "kinetic_energy": "O 77%, Ti 21%", "motion": "stretches Ti–O"}, {"frequency_cm-1": 806, "symmetry": "A", "relative_intensity": 0, "raman_active": true, "kinetic_energy": "O 97%", "motion": "stretches Ti–O"}]}, "ground_state": {"method": "r²SCAN", "program": "dft", "energy_above_hull_meV_per_atom": 29, "magnetic_order": "none"}, "notes_on_the_results": {"notes": ["The Born charges, as means over directions and each element's atoms, are 5.75 for Hf, 5.63 for Ti and −2.84 for O. A line's dipole needn't follow from the mean Born charges, since their principal values run from −4.98 to −1.18 for O."]}, "run_times": {"this_property": ["r²SCAN DFPT Γ-point phonons, permittivity and Born charges with their ground state (24 atoms, 32 k-points, further k-points of its own for the field's response): 2.0 min on 16 vCPUs (AMD EPYC)."]}}